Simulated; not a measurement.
{"formula": "GaAlSe3", "space_group": "Cmc2_1", "property": "piezoelectric response", "method": {"name": "r²SCAN+rVV10, from the Berry phases and stresses of strained cells, the Born charges and the vibrations at Γ, at 0 K, with the response to a field in r²SCAN", "program": "dft", "known_error": "In our tests of r²SCAN on three crystals like wurtzite, d₃₃ was 2 to 20% from the measured one, and a soft crystal's coefficients, or those whose electrons' and atoms' parts largely cancel, can be much further off."}, "notes": ["The coefficients are the independent ones of one domain, in Voigt's notation, with x along a and y in the plane of a and b. e is for a held strain, and d for a free crystal. Both change sign in the inverted crystal.", "The remaining notes are on the crystal's structure and ground state.", "The gap in r²SCAN+rVV10 is typically 20 to 30% too narrow, by our tests."], "caution": "Some of these results are doubtful; see the notes after them.", "values": {"largest_longitudinal_e_C_per_m2": 0.25, "largest_longitudinal_d_pC_per_N": null, "largest_shear_d_pC_per_N": null, "size_of_hydrostatic_d_pC_per_N": 1.1, "largest_longitudinal_g_mV_m_per_N": null, "largest_thickness_coupling_k2_percent": 0.5, "largest_shear_thickness_coupling_k2_percent": 1.3, "largest_clamped_film_e31f_C_per_m2": 0.26, "largest_harvesting_figure_GPa": 0.63, "e_C_per_m2": {"e15": -0.23, "e24": -0.06, "e31": -0.22, "e32": -0.02, "e33": 0.04}, "d_pC_per_N": null, "elastic_constants_GPa": {"C11": 116, "C12": 17.9, "C13": 30.3, "C22": 39.7, "C23": 7.1, "C33": 150, "C44": 5.0, "C55": 36.7, "C66": 15.6}}, "structure": {"cell": {"a": 3.782, "b": 19.548, "c": 6.189}, "sites": [["Ga", "4a", 0, 0.1206, 0], ["Al", "4a", 0, 0.3308, 0.0625], ["Se", "4a", 0, 0.1083, 0.3783], ["Se", "4a", 0, 0.2276, 0.7962], ["Se", "4a", 0, 0.4335, 0.3305]], "relaxed_in": "r²SCAN+rVV10", "starting_structure": "a calculated one from the Alexandria database"}, "ground_state": {"method": "r²SCAN+rVV10", "program": "dft", "energy_above_hull_meV_per_atom": 15, "magnetic_order": "none"}, "notes_on_the_results": {"notes": ["Strain coefficients, for a free crystal, as calculated but too unsure to count: d₁₅ = −6.2, d₂₄ = −11.3, d₃₁ = −2.2, d₃₂ = 0.4 and d₃₃ = 0.7 pC/N.", "The longitudinal e is largest in size along (x, y, z) = (0.83, 0.00, 0.56), at −0.25 C/m². Of that, +0.10 comes from the electrons with the atoms held, and −0.35 from the atoms' shifts, to which the vibration at 239 cm⁻¹ (52% Se and 48% Ga, by kinetic energy) gives −0.21.", "A plate's most nearly longitudinal thickness vibration has a coupling k² of up to 0.5%, with the plate's normal along (x, y, z) = (0.84, 0.00, 0.54). Along it, the static permittivity with the cell held is 12.4, and the stiffness against stretching is 114 GPa. A shear thickness vibration's k² is up to 1.3%, with the normal along a. Its motion is along (x, y, z) = (0.00, 0.00, 1.00), with an e of 0.23 C/m² in size and a stiffness at zero field of 36.7 GPa. The static permittivity along that normal is 11.9.", "In a film that its substrate holds in the plane, the transverse coefficient e₃₁,f, which is the charge on its faces for a stretch in the plane, is up to 0.26 C/m² in size, with the film's normal along (x, y, z) = (0.89, 0.00, 0.45). With that normal, e₃₁,f is +0.26 C/m² for a stretch along (x, y, z) = (−0.45, 0.00, 0.89), against +0.02 for one across that. Of the +0.26, −0.23 comes from the electrons with the atoms held, and +0.49 from the atoms' shifts, to which the vibration at 239 cm⁻¹ (52% Se and 48% Ga, by kinetic energy) gives +0.30. The harvesting figure e₃₁,f²/ε is up to 0.63 GPa, with the normal along (x, y, z) = (0.90, 0.00, 0.44), where the film's relative permittivity is 12.3.", "The strain coefficients d are too unsure to count one by one, since together they would change by more than a quarter with C₁₁, C₂₂, … C₆₆ each 1 GPa stiffer and the vibrations stiffer by their likely error. Most of that change comes from the vibrations, the lowest of which is at 49 cm⁻¹. So stiffened, the largest longitudinal d would be 3.0 pC/N, a plate's largest voltage coefficient g would be 30.5 mV m/N and the largest shear coefficient would be 6.8 pC/N. The hydrostatic coefficient, which is the polarisation that an equal pressure on all sides gives, is less sensitive, and is 1.1 pC/N in size. For a field along the polar axis, in whichever sense gives the larger result, the least of the three principal strain coefficients is −0.7 pC/N. That is no further from zero than its error of 0.8 pC/N, so its sign isn't settled.", "Those oversensitive figures came out as follows: the largest longitudinal d 4.1 pC/N, a plate's largest g 52.1 mV m/N and the largest shear coefficient 11.3 pC/N."]}, "run_times": {"this_property": ["r²SCAN+rVV10 finite-difference Γ-point phonons with their ground state (10 atoms, 60 k-points): 1.8 min on 16 vCPUs (Intel Xeon).", "r²SCAN DFPT permittivity and Born charges with their ground state (10 atoms, 60 k-points, further k-points of its own for the field's response): 19 s on 16 vCPUs (AMD EPYC).", "r²SCAN+rVV10 single point with Berry-phase polarisation (10 atoms, 196 k-points): 55 s on 4 vCPUs (Intel Xeon).", "r²SCAN+rVV10 single point with Berry-phase polarisation, 6 runs (10 atoms, 196 k-points): 7 to 25 s each on 16 vCPUs, summing to 92 s.", "Together these used 62 vCPU-minutes."]}}